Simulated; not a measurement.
{"formula": "Sm4N2S3", "space_group": "C2/m", "property": "elastic stiffness", "method": {"name": "r²SCAN, from the stresses under strains of about 1% with the atoms relaxed, at 0 K", "program": "our DFT code", "known_error": "In our tests of r²SCAN on semiconductors and insulators without moments, the bulk modulus was typically 6% from the measured one (167 crystals), and the shear modulus 4%, mostly too high (57)."}, "notes": ["The constants are the independent ones, in Voigt's notation, with x along a and y in the plane of a and b.", "The first three moduli are a polycrystal's, as Hill's means of Reuss's and Voigt's bounds, and they give the sound speeds and the Debye temperature. The hydrostatic bulk modulus is a single crystal's, in the limit of zero pressure. The minimum conductivity is Cahill's estimate of what vibrations alone would carry in the same solid fully disordered, at high temperature, and isn't the crystal's.", "An elastically stable crystal can still have unstable vibrations.", "With 4f held in the core, any softening from those electrons' order or their response to a strain is left out. In our tests on 19 such crystals of trivalent lanthanides, eight of them elements, the bulk modulus was typically 4% from the measured one.", "The remaining notes are on the crystal's structure and ground state.", "Sm is calculated as trivalent, with its 4f electrons held in the core, so their moment and levels are left out. Its PAW file is pslibrary's, regenerated with an added f projector that was set by agreement with VASP.", "Sm's empty 4f level may really lie below the conduction band, and narrow the gap.", "The gap in r²SCAN is typically 20 to 30% too narrow, by our tests."], "caution": "The crystal's structure or ground state is in some doubt; see the notes after the results.", "values": {"bulk_modulus_GPa": 79.4, "shear_modulus_GPa": 42.7, "young_modulus_GPa": 109, "poisson_ratio": 0.27, "elastically_stable": true, "elastic_constants_GPa": {"C11": 135, "C12": 61.4, "C13": 48.3, "C22": 165, "C23": 44.5, "C33": 129, "C44": 45.8, "C55": 28.0, "C66": 59.4, "C15": -16.5, "C25": -9.6, "C35": -4.8, "C46": -9.1}, "density_g_per_cm3": 5.87, "hydrostatic_bulk_modulus_GPa": 76.9, "bulk_modulus_bounds_GPa": [76.9, 81.9], "shear_modulus_bounds_GPa": [40.4, 44.9], "universal_anisotropy_index": 0.63, "bulk_over_shear_modulus": 1.86, "young_moduli_along_x_y_z_GPa": [97.8, 132, 108], "linear_compressibilities_along_x_y_z_per_TPa": [4.73, 3.21, 5.05], "longitudinal_sound_speed_km_per_s": 4.82, "transverse_sound_speed_km_per_s": 2.7, "mean_sound_speed_km_per_s": 3.0, "debye_temperature_K": 315, "minimum_lattice_thermal_conductivity_W_per_m_K": 0.71}, "structure": {"cell": {"a": 13.246, "b": 3.927, "c": 10.137, "beta": 128.82}, "sites": [["Sm", "4i", 0.2439, 0, 0.3529], ["Sm", "4i", 0.4367, 0, 0.1441], ["N", "4i", 0.3543, 0, 0.6397], ["S", "2a", 0, 0, 0], ["S", "4i", 0.1698, 0, 0.781]], "relaxed_in": "r²SCAN", "starting_structure": "a measured one from the Crystallography Open Database"}, "ground_state": {"method": "r²SCAN", "program": "our DFT code", "energy_above_hull_meV_per_atom": 0, "magnetic_order_without_4f_moments": "none"}, "notes_on_the_results": {"notes": ["The remaining notes are on the crystal's structure and ground state.", "Learned potentials relaxed some other structures of this formula and put them higher, and DFT didn't calculate them, so one may still be lower."]}, "run_times": {"this_property": ["Our DFT code, r²SCAN relaxation in a fixed cell for the elastic constants, 9 runs (9 atoms, 108 k-points): from 10 s (4 steps) to 20 s (5 steps) on 16 vCPUs (AMD EPYC), summing to 2.2 min."]}}